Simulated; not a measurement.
{"formula": "Ag2In2SeS3", "space_group": "C2", "property": "point defect", "of": {"defect": "Se on S's site", "site": ["S", "4c", 0.2479, 0.2338, 0.2631]}, "method": {"name": "DD-RSH-CAM supercell at one k-point, with the atoms held where r²SCAN+rVV10 left them after a search in PBEsol, and corrected for its size", "program": "VASP 6.6.1, with our DFT code for the band gap and the permittivities, and pydefect 0.10.1 for the correction", "known_error": "This sort of defect wasn't checked systematically, but donors' levels deeper than 0.1 eV were 0.4 eV from measured ones on average, and anion vacancies' 0.2 eV."}, "notes": ["Charges from +2 to −2 were calculated, in a supercell of 48 atoms whose images lie 10.9 Å apart. There, at one mean-value k-point, away from Γ, VASP relaxed 16 defect structures with PBEsol, and then, with r²SCAN+rVV10, the best at each charge that the defect held. A relaxation stops, often at its first step in the second functional, once it is predicted to gain under 4 meV more in the first or 8 meV in the second, and that gain is counted. One that runs out of steps may have up to 50 meV left. The size correction (after Kumagai and Oba) uses a static permittivity of 9.8 to 10.5 by axis. Of two sites it is on the one that is lowest at a charge of 0, by 0.01 eV in PBEsol. Its other charges were started only there, and on another site its levels may differ.", "An electron that might trap itself beside it wasn't sought. Only the nearest neighbours are listed, so longer bonds may be left out.", "The remaining notes are on the crystal's structure and ground state.", "r²SCAN+rVV10 puts Cu's and Ag's filled d levels too high, so such a compound's gap is typically 0.6 to 1.1 eV too narrow, and can close."], "values": {"host_band_gap_eV": 1.78, "stable_charges": [0], "transition_levels": []}, "structure": {"cell": {"a": 12.827, "b": 5.879, "c": 5.974, "beta": 117.4}, "sites": [["Ag", "4c", 0.1346, 0, 0.8647], ["In", "4c", 0.1251, 0.4866, 0.377], ["Se", "2a", 0, 0.7459, 0], ["S", "2b", 0, 0.2502, 0.5], ["S", "4c", 0.2479, 0.2338, 0.2631]], "relaxed_in": "r²SCAN+rVV10", "starting_structure": "a calculated one from the Open Quantum Materials Database"}, "ground_state": {"method": "r²SCAN+rVV10", "program": "our DFT code", "energy_above_hull_meV_per_atom": 7, "magnetic_order": "none"}, "notes_on_the_results": {"notes": ["VASP then ran DD-RSH-CAM on one of the defect's structures and on the perfect cell, with the atoms held. Those are the states that were stable in r²SCAN or might become so, and the hybrid hasn't tested any other charge. The valence-band top is the perfect cell's highest level, moved by r²SCAN's step from its k-point to the true top, and the gap of 1.8 eV is DD-RSH-CAM's by our DFT code. DD-RSH-CAM's share of exact exchange falls from 100% at short range to 14% at long range, which is the inverse of the crystal's electronic permittivity, and is half way between at 0.4 Å.", "The defect is neutral at every Fermi level, with no level found in the gap. No positive state was found to be stable in the gap. No negative state was found to be stable in the gap.", "Counting from the valence-band top, the study from r²SCAN+rVV10's energies, in HSE06's gap of 1.3 eV, has no level in the gap.", "At a charge of 0, it has 2 In at 2.57 Å and 2 Ag at 2.64 Å, where S had 2 In at 2.48 Å and 2 Ag at 2.53 Å."]}, "run_times": {"this_property": ["Our DFT code, r²SCAN DFPT permittivity and Born charges with their ground state (8 atoms, 200 k-points, further k-points of its own for the field's response): 87 s on 16 vCPUs (AMD EPYC).", "Our DFT code, RPA@r²SCAN dielectric matrix at one q-point with its ground state (8 atoms, 4 k-points, 834 empty bands, 150 eV screening cutoff): 19 s on 16 vCPUs (AMD EPYC).", "Our DFT code, DD-RSH-CAM single point (8 atoms, 75 k-points): 96 s on 16 vCPUs (AMD EPYC).", "Our DFT code, DD-RSH-CAM's screened stand-in single point with band energies (8 atoms, 75 k-points, bands at 1 k-point): 1.9 min on 16 vCPUs (AMD EPYC).", "Our DFT code, r²SCAN single point, 2 runs (8 atoms): 11 s (48 k-points) and 28 s (200 k-points) on 4 vCPUs (AMD EPYC).", "Our DFT code, r²SCAN single point with band energies (8 atoms, 128 k-points, bands at 194 k-points): 14 s on 16 vCPUs (AMD EPYC).", "Our DFT code, r²SCAN single point with band energies, 2 runs (8 atoms): 16 s (128 k-points, bands at 5 k-points) and 19 s (5×5×5 k-mesh, bands at 4 k-points) on 4 vCPUs (AMD EPYC).", "Our DFT code, HSE06 single point with band energies (8 atoms, 75 k-points, bands at 1 k-point): 1.7 min on 16 vCPUs (AMD EPYC).", "Our DFT code, r²SCAN DFPT Γ-point phonons, permittivity and Born charges with their ground state (8 atoms, 200 k-points, further k-points of its own for the field's response): 1.9 min on 16 vCPUs (AMD EPYC).", "pydefect, finite-size charge corrections, 12 runs: 2 to 3 s each on 4 vCPUs (AMD EPYC), summing to 30 s.", "Its runs, timed or not, include those on the perfect crystal, and the semilocal search for the defect's structures."]}}